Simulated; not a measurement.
{"material": "amorphous BaSiO₃ on SiGe", "family": "amorphous insulators on silicon, germanium and other cubic channels", "design": {"channel": "SiGe", "host": "Ba", "guest": "Si", "share": 0.5, "nitrogen": 0}, "what": "one periodic stack of amorphous BaSiO₃ and SiGe(001), with two interfaces", "formula": "Ba24Ge44O88Si68", "method": "A stack is periodic, with two abrupt interfaces on SiGe(001), and has no native oxide, interlayer, hydrogen or fixed charge. The insulator has just enough extra anions to take the electrons of the faces' cut bonds. The channel is an unstrained, ordered cell of eight atoms, and not a random alloy. The insulator was melted and quenched between the faces by the learned potential PET-MAD, with every mass set to 25 u, under restraints that keep the channel whole, its back bonds free of anions, the anions apart and the film unpolarised. Then r²SCAN relaxed it for up to about eight steps at one k-point, with the channel's inner planes held, and lined up the two sides by the potentials at their atoms. The insulator's edges are medians over 6 cells of the glass alone, which PET-MAD quenched and r²SCAN relaxed. They are from PBE0 with 1/ε∞ of exact exchange, in one snapshot of PET-MAD's zero-point and 300 K vibrations. The channel's edges are HSE06's at r²SCAN's lattice, with the valence edge raised as spin–orbit coupling raises r²SCAN's. The code is our DFT code, but for the channel's lattice and spin–orbit shift and the glass's ε∞, which are VASP's.", "check_against_measurements": {"summary": "This method failed its check, against internal photoemission from one group on 12 channels and photoemission from seven groups on silicon. Between channels, a change in the insulator's conduction edge over the channel's valence edge was 0.68 eV off (root mean square), where 0.5 was allowed and predicting no change gives 0.70. A change of insulator was 0.69 eV off for electrons, against 0.64, and 0.87 for holes, against 0.92. Without silica, both were about twice as far off as predicting no change. Against internal photoemission, the conduction edges of insulators other than silica lay 0.5 eV too low on silicon, on average, and 0.5 eV too high on germanium. Barriers for holes were 0.7 eV too high on average, and Al₂O₃'s and HfO₂'s on silicon 0.9 to 2.3 eV too high. Nine of the alloy channels weren't compared, SiGe among them. The channel's gap, which the barrier for electrons subtracts, is unchecked, as are the density, the permittivity and the bonds.", "properties": {}}, "caveats": ["The potential feels no long-range field, and it sets where the ions near the interface end up, and so the interface's dipole. Melting eight pairs again in r²SCAN moved their mean barriers by up to 0.7 eV, and the standard errors leave that out.", "A stack has a gap if r²SCAN gives it over 0.3 eV at its one k-point. The others are averaged in, and the mean is unsound if they are the majority.", "By our own rule, a cell is partly crystallised if its cations' strongest Bragg peak is over half a perfect crystal's. Glassy ones have 0.15 to 0.4 of it, and some lie between.", "The hybrid's gaps of these glasses can miss those of real films by about 2 eV either way. Silica's is 9.9 eV against a measured 8.9 (Afanas'ev and Stesmans, 2000)."], "this_stack": {"electron_barrier_ev": 2.744, "hole_barrier_ev": 3.281, "r2scan_gap_at_one_k_point_ev": 0.033}, "mean_of_all_stacks": {"electron_barrier_ev": 2.45, "hole_barrier_ev": 3.574, "percent_with_a_gap": 60.0}, "partly_crystallised": false, "strongest_bragg_peak_of_the_cations": 0.193, "mean_atom_of_the_channel_faces": {"bonds_to_insulator_anions": 2.062, "bonds_to_insulator_cations": 0.0, "bonds_along_the_face": 0.0, "share_with_under_four_bonds": 0.062}, "largest_force_left_ev_angstrom": 0.152, "quench_ps": 13.8, "structure_from_learned_potential": {"lattice_angstrom": [[11.106, 0.0, 0.0], [0.0, 11.106, 0.0], [0.0, 0.0, 34.223]], "sites_fractional": [["Si", 0.9952, 0.9792, 0.4038], ["Ge", 0.2681, 0.2832, 0.4019], ["Si", 0.0149, 0.5608, 0.4269], ["Ge", 0.2495, 0.7151, 0.4054], ["Si", 0.5231, 0.0302, 0.411], ["Ge", 0.7389, 0.2319, 0.4022], ["Si", 0.4743, 0.4874, 0.4089], ["Ge", 0.7812, 0.7839, 0.4023], ["Si", 0.1094, 0.3916, 0.3667], ["Ge", 0.3848, 0.1284, 0.367], ["Si", 0.1297, 0.865, 0.3667], ["Ge", 0.384, 0.6144, 0.3614], ["Si", 0.621, 0.3832, 0.3685], ["Ge", 0.8898, 0.1226, 0.3637], ["Si", 0.6191, 0.8849, 0.3684], ["Ge", 0.8947, 0.6228, 0.3691], ["Si", 0.01, 0.2543, 0.3247], ["Ge", 0.2506, 0.0012, 0.327], ["Si", 0.0072, 0.7477, 0.325], ["Ge", 0.243, 0.4965, 0.3236], ["Si", 0.5062, 0.254, 0.3254], ["Ge", 0.7473, 0.0019, 0.3252], ["Si", 0.5066, 0.7529, 0.3259], ["Ge", 0.7518, 0.5045, 0.3277], ["Si", 0.1223, 0.125, 0.284], ["Ge", 0.3778, 0.375, 0.284], ["Si", 0.1223, 0.625, 0.284], ["Ge", 0.3778, 0.875, 0.284], ["Si", 0.6223, 0.125, 0.284], ["Ge", 0.8778, 0.375, 0.284], ["Si", 0.6223, 0.625, 0.284], ["Ge", 0.8778, 0.875, 0.284], ["Si", 0.0027, 0.0, 0.2434], ["Ge", 0.2472, 0.25, 0.2434], ["Si", 0.0027, 0.5, 0.2434], ["Ge", 0.2472, 0.75, 0.2434], ["Si", 0.5027, 0.0, 0.2434], ["Ge", 0.7472, 0.25, 0.2434], ["Si", 0.5027, 0.5, 0.2434], ["Ge", 0.7472, 0.75, 0.2434], ["Si", 0.1223, 0.375, 0.2028], ["Ge", 0.3778, 0.125, 0.2028], ["Si", 0.1223, 0.875, 0.2028], ["Ge", 0.3778, 0.625, 0.2028], ["Si", 0.6223, 0.375, 0.2028], ["Ge", 0.8778, 0.125, 0.2028], ["Si", 0.6223, 0.875, 0.2028], ["Ge", 0.8778, 0.625, 0.2028], ["Si", 0.0027, 0.25, 0.1623], ["Ge", 0.2472, 0.0, 0.1623], ["Si", 0.0027, 0.75, 0.1623], ["Ge", 0.2472, 0.5, 0.1623], ["Si", 0.5027, 0.25, 0.1623], ["Ge", 0.7472, 0.0, 0.1623], ["Si", 0.5027, 0.75, 0.1623], ["Ge", 0.7472, 0.5, 0.1623], ["Si", 0.1223, 0.125, 0.1217], ["Ge", 0.3778, 0.375, 0.1217], ["Si", 0.1223, 0.625, 0.1217], ["Ge", 0.3778, 0.875, 0.1217], ["Si", 0.6223, 0.125, 0.1217], ["Ge", 0.8778, 0.375, 0.1217], ["Si", 0.6223, 0.625, 0.1217], ["Ge", 0.8778, 0.875, 0.1217], ["Si", 0.0061, 0.9972, 0.0821], ["Ge", 0.2564, 0.2425, 0.0799], ["Si", 0.9977, 0.5058, 0.0835], ["Ge", 0.2521, 0.75, 0.0799], ["Si", 0.4954, 0.0049, 0.0803], ["Ge", 0.7482, 0.2487, 0.0814], ["Si", 0.5012, 0.5008, 0.0802], ["Ge", 0.7469, 0.7482, 0.0808], ["Si", 0.1381, 0.3942, 0.0488], ["Ge", 0.3698, 0.1112, 0.033], ["Si", 0.1218, 0.8746, 0.0406], ["Ge", 0.3825, 0.6274, 0.0384], ["Si", 0.6152, 0.368, 0.0406], ["Ge", 0.8924, 0.1292, 0.0434], ["Si", 0.6136, 0.8703, 0.0434], ["Ge", 0.8734, 0.6213, 0.0401], ["Si", 0.0012, 0.2928, 0.0117], ["Ge", 0.1729, 0.989, 0.9797], ["Si", 0.0233, 0.7224, 0.0033], ["Ge", 0.2405, 0.5081, 0.9975], ["Si", 0.5283, 0.2199, 0.9969], ["Ge", 0.7404, 0.0083, 0.0097], ["Si", 0.5131, 0.7454, 0.9972], ["Ge", 0.7558, 0.477, 0.999], ["O", 0.4326, 0.7667, 0.7148], ["O", 0.2344, 0.4381, 0.6938], ["O", 0.6173, 0.5056, 0.7314], ["O", 0.7978, 0.279, 0.4486], ["Ba", 0.203, 0.002, 0.7957], ["O", 0.5379, 0.7874, 0.4803], ["Si", 0.7896, 0.4315, 0.615], ["O", 0.8789, 0.3637, 0.0003], ["O", 0.6266, 0.5505, 0.8592], ["O", 0.1167, 0.6192, 0.9906], ["Ba", 0.6801, 0.3342, 0.8292], ["O", 0.4815, 0.3656, 0.7707], ["O", 0.8402, 0.2142, 0.8661], ["O", 0.8185, 0.9375, 0.5972], ["Ba", 0.4885, 0.4914, 0.9262], ["Si", 0.1247, 0.1378, 0.4682], ["Si", 0.758, 0.4614, 0.5229], ["O", 0.333, 0.9704, 0.7316], ["Ba", 0.1833, 0.5351, 0.8674], ["O", 0.8001, 0.5944, 0.5079], ["O", 0.016, 0.0093, 0.9653], ["O", 0.6422, 0.1251, 0.9905], ["Ba", 0.8718, 0.9612, 0.825], ["O", 0.4064, 0.129, 0.6272], ["O", 0.7621, 0.734, 0.8394], ["Ba", 0.5015, 0.2311, 0.4966], ["O", 0.736, 0.1175, 0.7774], ["Ba", 0.081, 0.3484, 0.7745], ["O", 0.7898, 0.957, 0.9624], ["O", 0.0059, 0.2151, 0.4802], ["O", 0.9496, 0.7788, 0.9658], ["O", 0.4742, 0.2913, 0.5729], ["Ba", 0.8047, 0.6064, 0.77], ["O", 0.0323, 0.1161, 0.568], ["O", 0.459, 0.3617, 0.6916], ["O", 0.0285, 0.8388, 0.7847], ["O", 0.5014, 0.5756, 0.4458], ["Si", 0.5533, 0.3787, 0.729], ["O", 0.0164, 0.3747, 0.8488], ["O", 0.4557, 0.2644, 0.8394], ["O", 0.8837, 0.9007, 0.4207], ["Ba", 0.7718, 0.6842, 0.9143], ["Si", 0.0699, 0.7362, 0.7547], ["O", 0.8201, 0.8069, 0.6603], ["O", 0.2058, 0.7644, 0.7361], ["Si", 0.328, 0.7966, 0.935], ["O", 0.6129, 0.0128, 0.5094], ["O", 0.178, 0.077, 0.5074], ["O", 0.7565, 0.4862, 0.57], ["O", 0.2569, 0.8544, 0.6657], ["Ba", 0.3732, 0.6077, 0.7705], ["O", 0.4328, 0.8311, 0.9682], ["Ba", 0.0442, 0.3058, 0.6129], ["O", 0.311, 0.3403, 0.6294], ["O", 0.0637, 0.6009, 0.7712], ["O", 0.8562, 0.1857, 0.7105], ["O", 0.4598, 0.9931, 0.4521], ["Si", 0.8532, 0.7068, 0.4819], ["Si", 0.6238, 0.6835, 0.838], ["O", 0.9766, 0.7389, 0.7147], ["O", 0.9768, 0.6588, 0.4605], ["O", 0.2156, 0.9702, 0.5756], ["O", 0.4006, 0.9175, 0.5264], ["Si", 0.982, 0.1084, 0.7058], ["Si", 0.1495, 0.2308, 0.9323], ["Ba", 0.1966, 0.7862, 0.525], ["Ba", 0.8346, 0.0307, 0.5279], ["Ba", 0.6423, 0.1988, 0.6456], ["O", 0.3929, 0.5571, 0.6465], ["O", 0.3205, 0.6571, 0.9252], ["O", 0.7498, 0.7282, 0.4494], ["Ba", 0.8783, 0.6938, 0.5792], ["O", 0.3872, 0.3768, 0.4242], ["O", 0.8226, 0.3443, 0.7689], ["O", 0.2291, 0.2187, 0.4492], ["O", 0.2051, 0.8557, 0.9528], ["O", 0.7624, 0.8203, 0.7358], ["Ba", 0.4078, 0.1252, 0.895], ["O", 0.6023, 0.6598, 0.9734], ["O", 0.8184, 0.2896, 0.6101], ["O", 0.5026, 0.2687, 0.9538], ["O", 0.9116, 0.5028, 0.6278], ["O", 0.9072, 0.8956, 0.9004], ["O", 0.0673, 0.2666, 0.9706], ["Ba", 0.1388, 0.6365, 0.6559], ["Ba", 0.4258, 0.9098, 0.6048], ["Ba", 0.0484, 0.9374, 0.6253], ["O", 0.5764, 0.6931, 0.7938], ["O", 0.6296, 0.4149, 0.5105], ["O", 0.1564, 0.5894, 0.4207], ["Si", 0.9168, 0.3269, 0.4707], ["O", 0.6473, 0.7688, 0.6084], ["Si", 0.3096, 0.8432, 0.7095], ["O", 0.4274, 0.9487, 0.8284], ["O", 0.2518, 0.2075, 0.5695], ["O", 0.5401, 0.7682, 0.8675], ["O", 0.8711, 0.3705, 0.5135], ["Si", 0.3676, 0.2373, 0.5988], ["O", 0.6666, 0.4557, 0.6383], ["O", 0.0374, 0.1408, 0.8272], ["O", 0.3225, 0.7429, 0.4513], ["O", 0.0972, 0.7259, 0.5913], ["O", 0.7356, 0.4636, 0.9482], ["O", 0.041, 0.1963, 0.9023], ["O", 0.0523, 0.144, 0.6661], ["Si", 0.7708, 0.2244, 0.7477], ["Si", 0.3503, 0.4334, 0.6659], ["Si", 0.5056, 0.9253, 0.4948], ["O", 0.6417, 0.2615, 0.7242], ["Si", 0.868, 0.8385, 0.7049], ["O", 0.2254, 0.1087, 0.9473], ["Ba", 0.8147, 0.2221, 0.938], ["O", 0.6242, 0.133, 0.4232], ["O", 0.0729, 0.1282, 0.7413], ["O", 0.6352, 0.9676, 0.6509], ["Ba", 0.5608, 0.9303, 0.7607], ["Si", 0.3773, 0.3108, 0.8022], ["O", 0.8925, 0.8113, 0.5112], ["O", 0.0754, 0.0301, 0.4405], ["O", 0.9886, 0.4305, 0.4475], ["O", 0.3584, 0.8807, 0.8968], ["Ba", 0.5082, 0.5248, 0.5734], ["Ba", 0.6003, 0.6545, 0.675], ["Si", 0.1692, 0.0906, 0.5554], ["Si", 0.4396, 0.6791, 0.4745], ["Si", 0.4088, 0.8273, 0.8536], ["Ba", 0.2769, 0.1679, 0.6997], ["O", 0.2933, 0.4259, 0.8136], ["O", 0.2443, 0.322, 0.9144], ["O", 0.3186, 0.7292, 0.8354], ["O", 0.299, 0.2137, 0.7785], ["Si", 0.9237, 0.9137, 0.9456], ["O", 0.3915, 0.6281, 0.5153], ["Si", 0.7238, 0.8792, 0.6277], ["Si", 0.9854, 0.2355, 0.8584], ["O", 0.9367, 0.9673, 0.7017]]}, "structure_after_r2scan": {"lattice_angstrom": [[11.106, 0.0, 0.0], [0.0, 11.106, 0.0], [0.0, 0.0, 34.223]], "sites_fractional": [["Si", 0.9886, 0.9835, 0.4016], ["Ge", 0.2666, 0.2782, 0.4016], ["Si", 0.9991, 0.5675, 0.4242], ["Ge", 0.2399, 0.7145, 0.4047], ["Si", 0.5178, 0.027, 0.4084], ["Ge", 0.7351, 0.2286, 0.4018], ["Si", 0.469, 0.4873, 0.4079], ["Ge", 0.7755, 0.7879, 0.4002], ["Si", 0.1125, 0.3837, 0.3649], ["Ge", 0.3809, 0.1274, 0.3653], ["Si", 0.1274, 0.8674, 0.3668], ["Ge", 0.3789, 0.6165, 0.3613], ["Si", 0.6202, 0.3835, 0.3695], ["Ge", 0.8835, 0.1242, 0.3621], ["Si", 0.6146, 0.8836, 0.3665], ["Ge", 0.8874, 0.628, 0.367], ["Si", 0.0068, 0.2528, 0.3237], ["Ge", 0.2485, 0.9998, 0.3259], ["Si", 0.0067, 0.7494, 0.3245], ["Ge", 0.2419, 0.4955, 0.3232], ["Si", 0.5055, 0.2546, 0.3254], ["Ge", 0.7451, 0.0, 0.324], ["Si", 0.5033, 0.751, 0.3249], ["Ge", 0.7494, 0.5023, 0.3271], ["Si", 0.1223, 0.125, 0.284], ["Ge", 0.3778, 0.375, 0.284], ["Si", 0.1223, 0.625, 0.284], ["Ge", 0.3778, 0.875, 0.284], ["Si", 0.6223, 0.125, 0.284], ["Ge", 0.8778, 0.375, 0.284], ["Si", 0.6223, 0.625, 0.284], ["Ge", 0.8778, 0.875, 0.284], ["Si", 0.0027, 0.0, 0.2434], ["Ge", 0.2472, 0.25, 0.2434], ["Si", 0.0027, 0.5, 0.2434], ["Ge", 0.2472, 0.75, 0.2434], ["Si", 0.5027, 0.0, 0.2434], ["Ge", 0.7472, 0.25, 0.2434], ["Si", 0.5027, 0.5, 0.2434], ["Ge", 0.7472, 0.75, 0.2434], ["Si", 0.1223, 0.375, 0.2028], ["Ge", 0.3778, 0.125, 0.2028], ["Si", 0.1223, 0.875, 0.2028], ["Ge", 0.3778, 0.625, 0.2028], ["Si", 0.6223, 0.375, 0.2028], ["Ge", 0.8778, 0.125, 0.2028], ["Si", 0.6223, 0.875, 0.2028], ["Ge", 0.8778, 0.625, 0.2028], ["Si", 0.0027, 0.25, 0.1623], ["Ge", 0.2472, 0.0, 0.1623], ["Si", 0.0027, 0.75, 0.1623], ["Ge", 0.2472, 0.5, 0.1623], ["Si", 0.5027, 0.25, 0.1623], ["Ge", 0.7472, 0.0, 0.1623], ["Si", 0.5027, 0.75, 0.1623], ["Ge", 0.7472, 0.5, 0.1623], ["Si", 0.1223, 0.125, 0.1217], ["Ge", 0.3778, 0.375, 0.1217], ["Si", 0.1223, 0.625, 0.1217], ["Ge", 0.3778, 0.875, 0.1217], ["Si", 0.6223, 0.125, 0.1217], ["Ge", 0.8778, 0.375, 0.1217], ["Si", 0.6223, 0.625, 0.1217], ["Ge", 0.8778, 0.875, 0.1217], ["Si", 0.0022, 0.9998, 0.0818], ["Ge", 0.2555, 0.243, 0.0798], ["Si", 0.9936, 0.5096, 0.0839], ["Ge", 0.2475, 0.7523, 0.0799], ["Si", 0.4904, 0.0084, 0.0794], ["Ge", 0.7466, 0.2498, 0.081], ["Si", 0.5014, 0.4997, 0.0798], ["Ge", 0.7436, 0.7501, 0.0811], ["Si", 0.1276, 0.3892, 0.0503], ["Ge", 0.359, 0.1105, 0.0302], ["Si", 0.1132, 0.8729, 0.0404], ["Ge", 0.382, 0.6302, 0.0388], ["Si", 0.6144, 0.3659, 0.039], ["Ge", 0.8872, 0.1291, 0.0414], ["Si", 0.6097, 0.8719, 0.0433], ["Ge", 0.8686, 0.6227, 0.0397], ["Si", 0.9986, 0.2888, 0.0103], ["Ge", 0.1672, 0.9847, 0.9796], ["Si", 0.0152, 0.7242, 0.0027], ["Ge", 0.2266, 0.5156, 0.0024], ["Si", 0.5202, 0.2189, 0.9966], ["Ge", 0.7337, 0.0078, 0.0089], ["Si", 0.5079, 0.7514, 0.997], ["Ge", 0.7594, 0.4729, 0.9987], ["O", 0.4116, 0.7652, 0.7143], ["O", 0.1969, 0.4127, 0.6776], ["O", 0.589, 0.5045, 0.7288], ["O", 0.7994, 0.2575, 0.449], ["Ba", 0.1814, 0.9987, 0.7965], ["O", 0.5252, 0.7838, 0.4794], ["Si", 0.7722, 0.4293, 0.6123], ["O", 0.8884, 0.3668, 0.9921], ["O", 0.6117, 0.545, 0.8586], ["O", 0.1067, 0.619, 0.9882], ["Ba", 0.6553, 0.3258, 0.829], ["O", 0.4524, 0.3637, 0.7683], ["O", 0.8166, 0.205, 0.8667], ["O", 0.7979, 0.9372, 0.5944], ["Ba", 0.4898, 0.4953, 0.9281], ["Si", 0.1201, 0.1421, 0.4675], ["Si", 0.7438, 0.4629, 0.5197], ["O", 0.3083, 0.9661, 0.7322], ["Ba", 0.175, 0.5165, 0.8727], ["O", 0.7802, 0.5991, 0.5057], ["O", 0.008, 0.0069, 0.9671], ["O", 0.6306, 0.1195, 0.9896], ["Ba", 0.8537, 0.9589, 0.8259], ["O", 0.3816, 0.1295, 0.627], ["O", 0.7473, 0.7315, 0.839], ["Ba", 0.4888, 0.223, 0.4938], ["O", 0.708, 0.1154, 0.7755], ["Ba", 0.0511, 0.3425, 0.7772], ["O", 0.781, 0.9585, 0.9609], ["O", 0.0173, 0.2384, 0.4795], ["O", 0.9388, 0.7784, 0.9654], ["O", 0.4757, 0.2614, 0.5678], ["Ba", 0.7805, 0.6006, 0.7681], ["O", 0.0192, 0.1195, 0.5675], ["O", 0.4288, 0.362, 0.6894], ["O", 0.0067, 0.8347, 0.782], ["O", 0.4887, 0.5744, 0.4454], ["Si", 0.5243, 0.3778, 0.7268], ["O", 0.9896, 0.3717, 0.8504], ["O", 0.4313, 0.2552, 0.8361], ["O", 0.8794, 0.9018, 0.4182], ["Ba", 0.7619, 0.6897, 0.915], ["Si", 0.0458, 0.7324, 0.7517], ["O", 0.7997, 0.8064, 0.6569], ["O", 0.1837, 0.7566, 0.7338], ["Si", 0.3161, 0.7908, 0.9367], ["O", 0.6025, 0.0097, 0.5056], ["O", 0.1603, 0.0713, 0.5063], ["O", 0.7402, 0.4829, 0.5669], ["O", 0.2374, 0.8554, 0.6649], ["Ba", 0.3548, 0.6069, 0.7722], ["O", 0.4196, 0.8327, 0.9692], ["Ba", 0.0322, 0.3075, 0.6149], ["O", 0.3257, 0.3575, 0.6169], ["O", 0.0339, 0.5947, 0.7653], ["O", 0.8289, 0.1876, 0.7091], ["O", 0.4515, 0.9859, 0.4484], ["Si", 0.8393, 0.7094, 0.4805], ["Si", 0.61, 0.6792, 0.8383], ["O", 0.9559, 0.7419, 0.7109], ["O", 0.9637, 0.6593, 0.4595], ["O", 0.1985, 0.9688, 0.5746], ["O", 0.3861, 0.9207, 0.5234], ["Si", 0.9534, 0.107, 0.7058], ["Si", 0.1377, 0.2199, 0.9318], ["Ba", 0.1813, 0.787, 0.5248], ["Ba", 0.8205, 0.0343, 0.5274], ["Ba", 0.6259, 0.1972, 0.6445], ["O", 0.3671, 0.5646, 0.6475], ["O", 0.314, 0.6497, 0.9283], ["O", 0.74, 0.732, 0.4466], ["Ba", 0.8568, 0.6932, 0.5776], ["O", 0.3821, 0.3758, 0.4221], ["O", 0.7916, 0.343, 0.768], ["O", 0.2348, 0.2098, 0.4487], ["O", 0.1916, 0.8468, 0.9537], ["O", 0.7344, 0.8093, 0.7315], ["Ba", 0.3955, 0.1198, 0.8947], ["O", 0.5947, 0.6682, 0.9715], ["O", 0.8029, 0.2879, 0.6079], ["O", 0.5007, 0.2672, 0.9523], ["O", 0.8923, 0.5028, 0.6253], ["O", 0.9029, 0.8959, 0.9001], ["O", 0.0896, 0.2553, 0.9753], ["Ba", 0.1174, 0.6348, 0.6552], ["Ba", 0.4061, 0.9066, 0.605], ["Ba", 0.0284, 0.9381, 0.6249], ["O", 0.56, 0.6888, 0.7943], ["O", 0.6193, 0.4103, 0.5058], ["O", 0.142, 0.5889, 0.4176], ["Si", 0.9104, 0.3302, 0.4683], ["O", 0.627, 0.7673, 0.6055], ["Si", 0.2876, 0.8402, 0.709], ["O", 0.4057, 0.9358, 0.8277], ["O", 0.2419, 0.2059, 0.5658], ["O", 0.5271, 0.764, 0.8679], ["O", 0.8632, 0.3813, 0.5096], ["Si", 0.3607, 0.2303, 0.5943], ["O", 0.6463, 0.454, 0.6344], ["O", 0.0207, 0.1379, 0.8315], ["O", 0.3079, 0.7377, 0.4514], ["O", 0.0768, 0.7263, 0.5897], ["O", 0.7286, 0.4701, 0.9482], ["O", 0.0123, 0.206, 0.9071], ["O", 0.0267, 0.1403, 0.6662], ["Si", 0.7413, 0.2236, 0.7462], ["Si", 0.3293, 0.4306, 0.6595], ["Si", 0.4936, 0.9227, 0.4926], ["O", 0.6136, 0.261, 0.7218], ["Si", 0.8427, 0.8357, 0.7022], ["O", 0.2103, 0.0916, 0.9405], ["Ba", 0.7845, 0.2267, 0.9386], ["O", 0.6202, 0.1273, 0.4205], ["O", 0.0418, 0.1245, 0.742], ["O", 0.613, 0.9665, 0.6473], ["Ba", 0.539, 0.9238, 0.7614], ["Si", 0.3506, 0.3058, 0.8002], ["O", 0.8795, 0.8141, 0.5094], ["O", 0.0598, 0.0447, 0.4383], ["O", 0.9611, 0.4334, 0.4393], ["O", 0.3448, 0.8718, 0.8975], ["Ba", 0.4907, 0.5081, 0.5727], ["Ba", 0.5771, 0.6554, 0.6736], ["Si", 0.1546, 0.0902, 0.5544], ["Si", 0.4264, 0.676, 0.4747], ["Si", 0.3923, 0.8171, 0.8547], ["Ba", 0.2514, 0.1632, 0.6995], ["O", 0.267, 0.4205, 0.8122], ["O", 0.2305, 0.3087, 0.9111], ["O", 0.3054, 0.7135, 0.8381], ["O", 0.2706, 0.2111, 0.7759], ["Si", 0.9166, 0.9151, 0.9456], ["O", 0.3784, 0.625, 0.5153], ["Si", 0.703, 0.8781, 0.6247], ["Si", 0.9619, 0.2326, 0.8615], ["O", 0.9033, 0.9682, 0.7004]]}, "definitions": "The barrier for holes is the channel's valence edge less the insulator's, and that for electrons is the insulator's conduction edge less the channel's. By our own rule, the glass's valence edge passes over one filled level for every 20 anions, which in oxides usually puts it 0.2 to 0.7 eV under the highest, and with nitrogen can put it further. Its conduction edge passes over up to as many empty levels that are spread over fewer than ten atoms.", "run_times": ["r²SCAN and HSE06 on the channel's crystal in our DFT code (8 atoms): 40 s on 16 vCPUs (AMD EPYC).", "melt, quench and vibrations of the glass with PET-MAD, 6 runs (105 atoms): 1,019 to 1,570 s each on 4 vCPUs (AMD EPYC, Intel Xeon).", "r²SCAN relaxation of the glass in our DFT code, 6 runs (105 atoms): 133 to 418 s each on 16 vCPUs (AMD EPYC).", "levels of the glass in our DFT code, once with HSE06 and twice with dielectric-dependent PBE0, 6 runs (105 atoms): 228 to 705 s each on 16 vCPUs (AMD EPYC, Intel Xeon).", "melt and quench of the insulator on the channel with PET-MAD, 10 runs (224 atoms): 584 to 1,225 s each on 16 vCPUs (AMD EPYC, Intel Xeon).", "r²SCAN relaxation of the stack in our DFT code, 10 runs (224 atoms): 192 to 566 s each on 16 vCPUs (Intel Xeon)."]}